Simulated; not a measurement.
{"formula": "Li2ZnSiO4", "space_group": "Pmn2_1", "property": "piezoelectric response", "method": {"name": "r²SCAN, from the Berry phases and stresses of strained cells, the Born charges and the vibrations at Γ, at 0 K", "program": "dft", "known_error": "In our tests of r²SCAN on three crystals like wurtzite, d₃₃ was 2 to 20% from the measured one, and a soft crystal's coefficients, or those whose electrons' and atoms' parts largely cancel, can be much further off."}, "notes": ["The coefficients are the independent ones of one domain, in Voigt's notation, with x along a and y in the plane of a and b. e is for a held strain, and d for a free crystal. Both change sign in the inverted crystal.", "The remaining notes are on the crystal's structure and ground state.", "The gap in r²SCAN is typically 20 to 30% too narrow, by our tests."], "values": {"largest_longitudinal_e_C_per_m2": 0.84, "largest_longitudinal_d_pC_per_N": 6.6, "largest_shear_d_pC_per_N": 9.5, "size_of_hydrostatic_d_pC_per_N": 0.1, "largest_longitudinal_g_mV_m_per_N": 96.5, "largest_thickness_coupling_k2_percent": 6.1, "largest_shear_thickness_coupling_k2_percent": 8.3, "largest_clamped_film_e31f_C_per_m2": 0.75, "largest_harvesting_figure_GPa": 8.8, "e_C_per_m2": {"e15": 0.31, "e24": 0.29, "e31": 0.46, "e32": 0.46, "e33": -0.84}, "d_pC_per_N": {"d15": 6.2, "d24": 6.4, "d31": 2.5, "d32": 4.0, "d33": -6.6}, "elastic_constants_GPa": {"C11": 230, "C12": 74.0, "C13": 62.9, "C22": 155, "C23": 51.2, "C33": 183, "C44": 45.6, "C55": 50.2, "C66": 45.1}}, "structure": {"cell": {"a": 6.073, "b": 5.366, "c": 4.938}, "sites": [["Li", "4b", 0.2485, 0.1672, 0], ["Zn", "2a", 0, 0.3391, 0.4978], ["Si", "2a", 0, 0.6723, 0.9934], ["O", "2a", 0, 0.3826, 0.0996], ["O", "2a", 0, 0.6738, 0.6625], ["O", "4b", 0.22, 0.8187, 0.1031]], "relaxed_in": "r²SCAN", "starting_structure": "a calculated one from the Materials Cloud three-dimensional crystals database, as copied in the data set Massive Atomic Diversity"}, "ground_state": {"method": "r²SCAN", "program": "dft", "energy_above_hull_meV_per_atom": 0, "magnetic_order": "none"}, "notes_on_the_results": {"notes": ["The longitudinal e is largest in size along c, at −0.84 C/m². Of that, +0.39 comes from the electrons with the atoms held, and −1.23 from the atoms' shifts.", "A plate's most nearly longitudinal thickness vibration has a coupling k² of up to 6.1%, with the plate's normal along c. Along it, the static permittivity with the cell held is 6.7, and the stiffness against stretching is 183 GPa. A shear thickness vibration's k² is up to 8.3%, with the normal along (x, y, z) = (0.00, 0.57, 0.82). Its motion is along (x, y, z) = (0.00, 0.89, −0.46), with an e of 0.53 C/m² in size and a stiffness at zero field of 56.1 GPa. The static permittivity along that normal is 6.3.", "In a film that its substrate holds in the plane, the transverse coefficient e₃₁,f, which is the charge on its faces for a stretch in the plane, is up to 0.75 C/m² in size, with the film's normal along c. With that normal, e₃₁,f is +0.75 C/m² for a stretch along (x, y, z) = (1.00, 0.00, 0.00), against +0.70 for one across that. Of the +0.75, −0.31 comes from the electrons with the atoms held, and +1.06 from the atoms' shifts, to which the vibration at 892 cm⁻¹ (58% O and 42% Si, by kinetic energy) gives +0.53. The harvesting figure e₃₁,f²/ε is up to 8.8 GPa, with the normal along c, where the film's relative permittivity is 7.2.", "In size, the largest longitudinal d is 6.6 pC/N, along c. The largest voltage coefficient g of a plate with electrodes on its faces, which is d over the free crystal's permittivity, both along its normal, is 96.5 mV m/N, along c. The largest shear coefficient of any cut is 9.5 pC/N in size, with the field along (x, y, z) = (0.00, 0.52, 0.85), and the shear in a plane that contains the field. The hydrostatic coefficient, which is the polarisation that an equal pressure on all sides gives, is 0.1 pC/N in size. For a field along the polar axis, in whichever sense gives the larger result, the least of the three principal strain coefficients is −4.0 pC/N."]}, "run_times": {"this_property": ["r²SCAN DFPT Γ-point phonons, permittivity and Born charges with their ground state (16 atoms, 72 k-points, further k-points of its own for the field's response): 37 s on 16 vCPUs (AMD EPYC).", "r²SCAN single point with Berry-phase polarisation, 7 runs (16 atoms, 100 k-points): 12 to 22 s each on 4 vCPUs (AMD EPYC), summing to 1.9 min.", "Together these used 17 vCPU-minutes."]}}